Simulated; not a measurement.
{"formula": "VPd2Au", "space_group": "Cmcm", "property": "plasma frequency and Fermi velocity", "method": {"name": "r²SCAN", "program": "The DFT code and BoltzTraP2 26.3.1", "known_error": "In our tests on 28 metals, its plasma frequencies missed the measured ones by 13% in the median and were mostly too high, most of all in the magnets Fe and FeSn, at 1.7 and 2.6 times the measured."}, "notes": ["BoltzTraP2 interpolated the bands from 754 irreducible k-points. The sums over the Fermi surface are at 300 K, without spin–orbit coupling. The plasma frequency is Drude's, unscreened. All electrons are taken to have one mean free path λ, which isn't calculated. Correlations that make electrons heavier are left out.", "These are the figures of the magnetic order that is given, and can change much with that order.", "The remaining notes are on the crystal's structure and ground state.", "r²SCAN can give a metal moments that are too large, or that the real one lacks, and can choose the wrong order."], "structure": {"cell": {"a": 5.593, "b": 9.538, "c": 4.592}, "sites": [["V", "4c", 0, 0.1607, 0.25], ["Pd", "8g", 0.2459, 0.914, 0.25], ["Au", "4c", 0, 0.6654, 0.25]], "relaxed_in": "r²SCAN", "starting_structure": "a calculated one from the Alexandria database"}, "values": {"plasma_frequency_eV": 3.7, "rms_fermi_velocity_1e5_m_per_s": 3.47, "resistivity_times_mean_free_path_1e-16_ohm_m2": 13.2, "lowest_plasma_frequency_eV": 2.5, "highest_plasma_frequency_eV": 4.2, "resistivity_times_mean_free_path_along_best_axis_1e-16_ohm_m2": 10.2, "resistivity_times_mean_free_path_along_worst_axis_1e-16_ohm_m2": 27.1}, "ground_state": {"method": "r²SCAN", "program": "dft", "energy_above_hull_meV_per_atom": 0, "magnetic_order": "antiferromagnetic"}, "notes_on_the_results": {"notes": ["The plasma frequency is 4.20 eV along a, 4.15 along b and 2.50 along c, with a root mean square of 3.70. On their own k-mesh, these sums have 0.67 states per eV and atom at the Fermi level.", "The resistivity times λ is 10.2 × 10⁻¹⁶ Ω m² along a, 10.8 along b and 27.1 along c, with a harmonic mean of 13.2."]}, "run_times": {"this_property": ["r²SCAN single point with band energies, 6 runs (8 atoms, 756 k-points, spin-polarised): from 35 s (bands at 117 k-points) to 1.7 min (bands at 377 k-points) on 16 vCPUs (Intel Xeon), summing to 7.5 min.", "BoltzTraP2, band interpolation and Boltzmann transport, 3 runs (8 atoms, 14 bands): from 6 s (117 irreducible k-points) to 7 s (754 irreducible k-points) on 4 vCPUs (AMD EPYC), summing to 19 s.", "Together these used 2.0 vCPU-hours."]}}